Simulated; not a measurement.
{"formula": "CeY2NpO8", "space_group": "Pmmm", "property": "magnetic ground state among collinear orders", "method": {"name": "r²SCAN+U (U = 1 eV on Ce and 1 eV on Np)", "program": "dft", "known_error": "Our tests don't give its error for the magnetic order of a compound of Np or Pu, and it can choose the wrong order, or give one to a crystal that really has none."}, "notes": ["The moments are spins alone, and a site's is that within a sphere whose radius is about 0.4 of its atom's shortest bond.", "A label such as O2 counts that element's sites, in the structure's order.", "The values with spin–orbit coupling rest on a further run, with no atom moved and the spins started along c. All the others leave it out. A small change in an actinide's spin doesn't show that the coupling matters little.", "The moments on neptunium are the spins alone, without the orbital moment, which opposes the spin and is usually as large or larger. The real moments on neptunium, and their order, may be quite different, or they may vanish.", "In our tests on UO₂, CeO₂ and CeF₃, the gap in r²SCAN+U was about 1 to 3 eV too narrow (against the measured gaps in Chen and Kaltsoyannis, J. Phys. Chem. C 126, 11426, 2022; Lukens et al., Chemical Science, 2023; and Itoh et al., Journal of Luminescence, 2009).", "With spin–orbit coupling a gap in r²SCAN+U is usually too narrow, so it needn't be nearer the real one than the gap without."], "caution": "Some of these results are doubtful; see the notes after them.", "values": {"magnetic_order": "ferromagnetic", "kind_of_order_is_decided_in_this_method": false, "net_moment_μB_per_formula_unit": 1.0, "magnetisation_T": 0.076, "site_moments_μB": {"Np": 1.14, "O2": -0.04, "O3": -0.06}, "with_spin_orbit": {"sizes_of_spin_moments_μB": {"Np": 1.06}, "net_spin_moment_μB_per_formula_unit": 0.97}, "without_it_on_the_same_k_points": {"sizes_of_spin_moments_μB": {"Np": 1.14}, "net_spin_moment_μB_per_formula_unit": 1.0}, "list_of_orders": [{"order": "spins opposed in none of the Np–Np pairs at 3.82 Å, all at 5.34 Å and none at 7.48 Å", "energy_meV_per_magnetic_atom": -0.1}, {"order": "spins opposed in none of the Np–Np pairs at 3.82 Å, all at 5.34 Å and all at 7.48 Å", "energy_meV_per_magnetic_atom": -0.1}, {"order": "spins opposed in none of the Np–Np pairs at 3.82 Å, none at 5.34 Å and all at 7.48 Å", "energy_meV_per_magnetic_atom": -0.1}, {"order": "parallel spins", "energy_meV_per_magnetic_atom": 0}, {"order": "spins opposed in all of the Np–Np pairs at 3.82 Å, all at 5.34 Å and all at 7.48 Å", "energy_meV_per_magnetic_atom": 24}]}, "structure": {"cell": {"a": 3.818, "b": 5.337, "c": 7.478}, "sites": [["Ce", "1a", 0, 0, 0], ["Y", "2t", 0.5, 0.5, 0.2526], ["Np", "1c", 0, 0, 0.5], ["O", "2o", 0.5, 0.2482, 0], ["O", "2p", 0.5, 0.2306, 0.5], ["O", "4u", 0, 0.2401, 0.2703]], "relaxed_in": "r²SCAN+U (U = 1 eV on Ce and 1 eV on Np)", "starting_structure": "a calculated one from the Alexandria database"}, "ground_state": {"method": "r²SCAN+U", "program": "dft", "energy_above_hull_meV_per_atom": 17}, "notes_on_the_results": {"notes": ["By their coarse meshes of k-points, the list's energies can be several meV off.", "The magnetic order is undecided, since the lowest states are too close to rank with confidence. One of them has opposed spins and no net moment, and the values are for another.", "No state is clearly lower than this one, of those found from ten collinear starts. The list's distances and energies, per Np, are from rougher runs with fewer k-points, on the structure relaxed from parallel spins. With the full k-points, and relaxed only where that promised a gain, the best other state lies 0.1 meV per Np lower. That is so slight that parallel spins are shown by convention. The gap depends on the order: in r²SCAN+U and on the same k-points, another state, with opposed spins and no net moment, has a gap that is 0.10 eV wider. The list leaves out further states, from +18.2 up.", "The electrons with a U may settle in several states, and this is the lowest that a search found in this cell."]}}